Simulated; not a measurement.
{"formula": "BaMn2O4(O2)2", "space_group": "Fddd", "property": "relaxed structure and formation energy", "method": {"name": "r²SCAN", "program": "dft", "known_error": "On oxides and halides in our tests, it missed measured formation enthalpies by 0.07 eV per atom and volumes by 1% on average. Its competing phases and elements may have used any of our builds. Put on one zero, their energies agreed within 0.13 meV per atom in nine of ten, but about one magnetic run in fifty ended in another state."}, "notes": ["The hull is built from a list of measured and predicted phases of these elements, in the same method. Most of those were relaxed by a learned potential and then loosely by DFT, which in a few left the potential's cell as it was.", "In our tests the cohesive energies of 22 transition metals missed by 0.4 eV per atom on average, and a compound carries its elements' errors in proportion.", "A label such as O1 counts that element's sites, in the structure's order.", "The formation energy is relative to bcc Ba, antiferromagnetic δ-Mn (lower in r²SCAN than its usual form) and O₂ molecules.", "Its gap is called direct or indirect in the zone of the magnetic cell, which is twice as large as the crystal's primitive cell and folds its bands.", "r²SCAN can choose the wrong magnetic order, or give one to a crystal that really has none."], "caution": "Some of these results are doubtful; see the notes after them.", "values": {"formation_energy_eV_per_atom": -1.596, "energy_above_hull_meV_per_atom": 161, "cohesive_energy_eV_per_atom": 4.43, "band_gap_eV": 0.84, "gap_is_direct": true, "least_direct_gap_eV": 0.84, "density_g_per_cm3": 4.22, "volume_Å3_per_atom": 13.43, "magnetic_order": "antiferromagnetic", "kind_of_order_is_decided_in_this_method": true, "net_moment_μB_per_formula_unit": 0.0, "dimensions_of_bonding": 3, "is_polar": false, "nearest_neighbours_Å": {"O–O": 1.31, "Mn–O": 1.84, "Ba–O": 2.69}, "neighbours": {"Ba": "8 O (4 at 2.69 and 4 at 2.90 Å)", "Mn": "6 O (2 at 1.84, 2 at 1.86 and 2 at 1.95 Å) [MnO₆ octahedron, angles 83 to 101°]", "O1": "1 O at 1.31 Å, 1 Mn at 1.95 Å (O–O–Mn 110°) and 1 Ba at 2.90 Å", "O2": "2 Mn at 1.84 and 1.86 Å (92° apart) and 1 Ba at 2.69 Å"}, "shortest_distances_of_other_pairs_Å": {"Mn–Mn": 2.67, "Ba–Mn": 3.6}, "lowest_mixture_of_other_formulas": [{"formula": "BaMnO4", "space_group": "Pnma", "share_of_atoms": 0.545, "formation_energy_eV_per_atom": -2.207, "structure_is_from": "the Materials Project"}, {"formula": "MnO2", "space_group": "P4_2/mnm", "share_of_atoms": 0.273, "formation_energy_eV_per_atom": -2.008, "structure_is_from": "the Materials Project"}, {"formula": "O2", "space_group": "C2/m", "share_of_atoms": 0.182, "formation_energy_eV_per_atom": -0.028, "structure_is_from": "the Materials Project"}], "energy_above_that_mixture_meV_per_atom": 161}, "measured": ["Measured: density 3.77 g/cm³.", "Measured: density 3.77 g/cm³ (298 K).", "Measured: density 3.77 g/cm³ (single crystal, specific gravity)."], "structure": {"origin_choice": 2, "cell": {"a": 5.327, "b": 14.167, "c": 15.655}, "sites": [["Ba", "8a", 0.125, 0.125, 0.125], ["Mn", "16f", 0.125, 0.379, 0.125], ["O", "32h", 0.0021, 0.1215, 0.4916], ["O", "32h", 0.1189, 0.0387, 0.8998]], "relaxed_in": "r²SCAN", "before_relaxation": {"source": "a calculated one from the Open Quantum Materials Database", "space_group": "Fddd", "origin_choice": 2, "cell": {"a": 5.569, "b": 13.655, "c": 14.276}, "sites": [["Ba", "8a", 0.125, 0.125, 0.125], ["Mn", "16f", 0.125, 0.3797, 0.125], ["O", "32h", 0.0077, 0.1197, 0.5034], ["O", "32h", 0.1185, 0.0366, 0.9056]]}}, "notes_on_the_results": {"notes": ["DFT reaches this structure both by itself and after a learned potential has taken the relaxation's first steps. No distortion of lower symmetry was looked for, except any that an order of spins or orbitals brings, so the crystal may be unstable against one.", "Through its 8 O, Ba shares edges with 2 Mn, and corners with 8 Mn. Through its 6 O, Mn shares edges with 1 Ba and 2 Mn, and corners with 4 Ba.", "Another structure of this formula, one from the Materials Project in space group Fddd too but with its atoms arranged differently, lies 34 meV per atom below the crystal. That structure has a formation energy of −1.630 eV per atom and 16.9 Å³ per atom, and is listed with 22 atoms in its primitive cell. On its own mesh of k-points, that structure's gap is 2.1 eV in r²SCAN.", "In its magnetic order, a distortion strains the crystal by up to 0.2% and shifts atoms by up to 0.07 Å, which is averaged out in the structure that is given. Before that averaging, Mn has 6 O at 1.83 to 2.00 Å.", "Without a U, the gap in r²SCAN of a compound with moments on an open d shell can be several times too narrow."]}, "run_times": {"relaxation_and_ground_state": ["The learned potential PET-OMat, first guess at the structure, which DFT may not use (22 atoms): 10 s on 4 vCPUs (Intel Xeon).", "r²SCAN single point, 3 runs (22 atoms): from 15 s (81 k-points, light settings) to 35 s (32 k-points, spin-polarised) on 4 vCPUs (AMD EPYC), summing to 85 s.", "r²SCAN single point, 37 runs (spin-polarised): from 7 s (22 atoms, 81 k-points, light settings) to 60 s (44 atoms, 96 k-points, light settings) on 16 vCPUs (AMD EPYC), summing to 14 min.", "r²SCAN relaxation, 17 runs: from 10 s (22 atoms, 45 k-points, spin-polarised, 2 steps) to 1.9 min (44 atoms, 36 k-points, spin-polarised, 6 steps) on 16 vCPUs (AMD EPYC), summing to 13 min.", "r²SCAN single point with band energies, 2 runs (44 atoms, 72 k-points, spin-polarised): 42 s (bands at 22 k-points) and 76 s (bands at 82 k-points) on 16 vCPUs (AMD EPYC).", "Together these used 7.8 vCPU-hours."]}}